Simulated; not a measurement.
{"formula": "La2Pt3Ge", "space_group": "Pmm2", "property": "plasma frequency and Fermi velocity", "method": {"name": "r²SCAN", "program": "The DFT code and BoltzTraP2 26.3.1", "known_error": "In our tests on 28 metals, its plasma frequencies missed the measured ones by 13% in the median and were mostly too high, most of all in the magnets Fe and FeSn, at 1.7 and 2.6 times the measured."}, "notes": ["BoltzTraP2 interpolated the bands from 252 irreducible k-points. The sums over the Fermi surface are at 300 K, without spin–orbit coupling. The plasma frequency is Drude's, unscreened. All electrons are taken to have one mean free path λ, which isn't calculated. Correlations that make electrons heavier are left out."], "structure": {"cell": {"a": 3.957, "b": 4.375, "c": 7.856}, "sites": [["La", "1a", 0, 0, 0], ["La", "1b", 0, 0.5, 0.477], ["Pt", "1c", 0.5, 0, 0.3286], ["Pt", "1c", 0.5, 0, 0.6704], ["Pt", "1d", 0.5, 0.5, 0.1248], ["Ge", "1d", 0.5, 0.5, 0.8103]], "relaxed_in": "r²SCAN", "starting_structure": "a calculated one from the Alexandria database"}, "values": {"plasma_frequency_eV": 3.33, "rms_fermi_velocity_1e5_m_per_s": 4.43, "resistivity_times_mean_free_path_1e-16_ohm_m2": 20.3, "lowest_plasma_frequency_eV": 3.07, "highest_plasma_frequency_eV": 3.67, "resistivity_times_mean_free_path_along_best_axis_1e-16_ohm_m2": 16.9, "resistivity_times_mean_free_path_along_worst_axis_1e-16_ohm_m2": 25.1}, "ground_state": {"method": "r²SCAN", "program": "dft", "energy_above_hull_meV_per_atom": 29, "magnetic_order": "none"}, "notes_on_the_results": {"notes": ["The plasma frequency is 3.67 eV along b, 3.22 along a and 3.07 along c, with a root mean square of 3.33. On their own k-mesh, these sums have 0.49 states per eV and atom at the Fermi level.", "The resistivity times λ is 16.9 × 10⁻¹⁶ Ω m² along b, 20.5 along a and 25.1 along c, with a harmonic mean of 20.3."]}, "run_times": {"this_property": ["r²SCAN single point with band energies (6 atoms, 320 k-points, bands at 105 k-points): 25 s on 4 vCPUs (AMD EPYC).", "r²SCAN single point with band energies, 2 runs (6 atoms, 320 k-points): 12 s (bands at 252 k-points) and 14 s (bands at 320 k-points) on 16 vCPUs (AMD EPYC).", "BoltzTraP2, band interpolation and Boltzmann transport, 2 runs (6 atoms, 5 bands): 3 s (105 irreducible k-points) and 4 s (252 irreducible k-points) on 4 vCPUs (Intel Xeon).", "Together these used 9.1 vCPU-minutes."]}}